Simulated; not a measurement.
{"material": "amorphous Sn₄₅Zn₂₈Ga₁₉In₈ oxide", "nominal_atomic_percent": {"Ga": 7.35, "In": 3.09, "O": 61.32, "Sn": 17.41, "Zn": 10.83}, "how_its_cells_were_made": "The learned potential PET-MAD-S 1.6 cooled 6 melts of about 97 atoms (starting temperature 3200 to 3800 K) at 71 to 83 K/ps, with its pressure corrected to DFT's, to 45% of their starting temperature, and then to 300 K in a few ps. VASP, in r²SCAN+rVV10 without spin, then relaxed each glass's atoms and volume at 0 K. Springs kept the hot anions from pairing. So fast a quench leaves more disorder than a real glass has, and the composition may really crystallise or unmix.", "cell": "Number 4 of 6. One cell's values scatter about the glass's.", "atoms_in_the_cell": {"Ga": 7, "In": 3, "O": 59, "Sn": 17, "Zn": 10}, "structure": {"method": "A learned potential's quench, last relaxed in r²SCAN+rVV10 by our DFT code.", "cubic_cell_side_angstrom": 10.537, "positions_angstrom": {"Ga": [[6.9, 5.63, 6.96], [2.67, 7.66, 10.46], [5.67, 2.78, 9.07], [4.61, 1.7, 1.26], [1.46, 3.9, 5.01], [6.37, 9.94, 6.59], [7.77, 8.11, 8.88]], "In": [[6.46, 4.0, 3.43], [8.51, 10.0, 0.58], [3.62, 0.43, 8.59]], "O": [[3.79, 5.11, 1.91], [6.83, 9.32, 10.11], [2.66, 4.84, 6.08], [9.4, 8.9, 9.38], [8.79, 7.35, 4.33], [8.55, 10.26, 4.12], [10.45, 5.87, 9.48], [6.7, 1.18, 6.72], [4.0, 4.06, 10.01], [8.77, 3.83, 0.63], [7.83, 0.91, 1.9], [4.84, 3.82, 4.69], [3.53, 7.46, 6.45], [1.89, 9.94, 7.59], [10.18, 1.13, 7.95], [8.56, 3.75, 3.43], [3.86, 9.05, 9.76], [9.43, 3.7, 8.34], [3.53, 8.07, 1.58], [6.52, 4.5, 9.61], [9.56, 8.6, 1.76], [6.57, 5.72, 2.22], [6.68, 1.81, 4.05], [7.04, 3.76, 6.88], [5.07, 0.04, 1.96], [8.56, 6.11, 7.73], [2.96, 2.12, 1.93], [8.06, 9.26, 7.1], [4.85, 1.37, 10.02], [5.83, 3.12, 1.46], [10.44, 2.12, 2.71], [4.15, 6.86, 3.93], [1.15, 8.69, 10.28], [1.57, 6.47, 0.98], [5.26, 6.98, 10.34], [4.92, 5.44, 7.42], [1.39, 4.1, 8.12], [3.21, 9.99, 4.97], [0.31, 7.56, 6.63], [4.32, 2.65, 7.72], [2.94, 6.55, 8.93], [7.37, 1.96, 9.24], [9.77, 6.04, 2.07], [1.57, 10.4, 2.44], [6.64, 8.53, 2.35], [0.89, 3.32, 0.57], [0.35, 9.81, 5.2], [1.76, 2.13, 5.13], [8.2, 6.86, 10.43], [6.37, 6.05, 5.22], [1.29, 4.73, 3.3], [10.49, 4.86, 5.62], [4.89, 9.65, 7.57], [1.88, 1.1, 9.73], [9.38, 2.04, 5.71], [10.12, 0.68, 0.12], [1.36, 7.58, 3.94], [6.09, 9.31, 4.89], [6.43, 7.37, 7.84]], "Sn": [[1.18, 1.32, 1.2], [8.32, 2.22, 7.43], [0.05, 5.62, 7.45], [8.5, 5.02, 9.59], [0.47, 10.17, 9.06], [5.39, 5.18, 0.65], [4.51, 7.69, 8.23], [2.65, 6.59, 2.68], [9.21, 8.79, 5.58], [10.14, 4.07, 2.09], [6.59, 10.43, 3.32], [8.78, 1.76, 3.85], [2.05, 8.69, 5.85], [3.29, 4.52, 8.17], [4.35, 5.65, 5.46], [10.29, 7.29, 0.36], [5.26, 8.79, 0.79]], "Zn": [[0.36, 9.13, 3.08], [6.0, 7.55, 4.03], [0.54, 1.09, 6.17], [0.46, 2.73, 9.16], [2.64, 3.95, 0.96], [10.38, 6.23, 4.19], [7.55, 2.36, 0.62], [2.5, 0.8, 3.9], [8.07, 7.04, 2.34], [5.57, 2.63, 6.03]]}}, "density": {"method": "The volume that VASP's r²SCAN+rVV10 gave after the learned potential's quench.", "known_error": "It was 4% from the measured density (root mean square) in 45 oxide glasses and dense films.", "g_per_cm3": 6.31}, "thermal_conductivity": {"method": "Calculated by the harmonic theory of Allen and Feldman, in r²SCAN+rVV10 without spin, by our plane-wave PAW DFT code. That relaxed the cell's atoms again at its volume, to 0.003 eV/Å, and found its force constants by perturbation theory, at 500 eV and Γ. They were interpolated to 4×4×4 wavevectors, with the long-ranged forces of the Born charges. A mode's diffusivity sums its couplings to the others by the heat flux, and we gave that sum's delta function a Gaussian's standard deviation of 1.1 meV, which is four spacings of the lower half of the modes. The modes have Bose–Einstein statistics, and the structure is frozen at every temperature. Anharmonicity, the long free paths of sound waves, any electrons' heat and a film's interfaces are left out.", "known_error": "It usually reads low, and it failed its check on films. For about 55 bulk oxide glasses at room temperature, it gave a median 0.8 of the measured value, and 0.65 to 1.1 for eight in ten. About a quarter of those were measured as diffusivities, which we multiplied by our own heat capacities. For 19 oxide and nitride films the median was 0.8 too, but that range was 0.5 to 1.6, and it predicted the changes between one laboratory's films no better than assuming none. In–Zn and In–Ga–Zn oxides read 0.45 to 0.75, and no oxide of Hf or Zr could be checked. Other temperatures are nearly unchecked, and the cold values can be much lower still, as Si₃N₄'s was at 100 K.", "at_300_k_w_per_m_k": 0.798, "along_x_y_and_z_at_300_k_w_per_m_k": [0.827, 0.794, 0.775], "by_temperature_w_per_m_k": {"100 K": 0.429, "150 K": 0.576, "200 K": 0.678, "250 K": 0.749, "300 K": 0.798, "400 K": 0.859, "500 K": 0.893, "600 K": 0.912}}, "dielectric_response": {"method": "Perturbation theory in r²SCAN+rVV10 by our DFT code, on a shifted 2×2×2 mesh, with the ions' part from the harmonic modes at Γ. One soft mode can dominate that part in a cell.", "known_error": "These weren't themselves checked against measurements. In 356 oxide cells both constants were a median 2% above those of a method in VASP, whose static constant erred by about 25% against measured oxides. That one was 1.6 to 1.8 times too high for five of nine films with much La or Zr, and only 0.4 to 0.6 of the four highest measured constants, those of Nb₂O₅, SrTa₂O₆, LaLuO₃ and a bismuth borate.", "electronic_dielectric_constant": 4.21, "static_dielectric_constant": 14.9, "mean_born_charges_e": {"Ga": 3.05, "In": 3.36, "O": -2.07, "Sn": 4.04, "Zn": 2.21}}, "run_times": ["r²SCAN+rVV10 relaxation, perturbation theory with a field and Allen–Feldman sums in our DFT code (96 atoms): 651 s on 16 vCPUs (AMD EPYC)."]}